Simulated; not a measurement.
{"formula": "Cs4LiNp3O12", "space_group": "Immm", "property": "band gap", "method": {"name": "HSE06, without phonons or spin–orbit coupling", "program": "dft", "known_error": "We have no test on such magnets, and in our tests on four magnetic dioxides of actinides HSE06 missed the measured gap by 0.3 eV on average."}, "notes": ["The least direct gap is taken within one spin.", "HSE06 with spin–orbit coupling isn't set up here for magnets.", "Spin–orbit coupling, which is left out, splits a partly filled f shell, and may change this gap markedly.", "Coordinates of k are in the reciprocal axes of the conventional cell.", "The remaining notes are on the crystal's structure and ground state.", "A partly filled 5f shell has several states in r²SCAN, and a calculation can end in one that is up to 0.1 eV per atom above the lowest, with another gap and another ranking of the magnetic orders. An order of the 5f electrons can distort a crystal far more here than it really does: in our tests it strained a cubic one by 3.5%.", "The ground state's moments on neptunium are the spins alone, without the orbital moments that spin–orbit coupling brings. The real moments on neptunium, and their order, may be quite different, or they may vanish.", "r²SCAN puts the filled 5f levels of neptunium too high and the empty ones too low, so the real gap may be much wider than r²SCAN's, as it was by 1.5 to 2 eV in our tests of three dioxides.", "The ground state's two gaps alone don't show whether spin–orbit coupling has inverted the bands.", "r²SCAN can choose the wrong magnetic order, or give one to a crystal that really has none."], "values": {"band_gap_eV": 2.79, "gap_type": "indirect", "valence_top_at": "Γ", "conduction_bottom_at": "zone-boundary point k = (0, 0, 1)", "least_direct_gap_eV": 2.86, "least_direct_gap_at": "Γ", "band_gap_with_spin_orbit_eV": null}, "structure": {"cell": {"a": 8.774, "b": 8.827, "c": 8.924}, "sites": [["Cs", "8k", 0.25, 0.25, 0.25], ["Li", "2a", 0, 0, 0], ["Np", "2b", 0, 0.5, 0.5], ["Np", "2c", 0.5, 0.5, 0], ["Np", "2d", 0.5, 0, 0.5], ["O", "4e", 0.2859, 0, 0], ["O", "4f", 0.2572, 0.5, 0], ["O", "4g", 0, 0.2881, 0], ["O", "4h", 0, 0.266, 0.5], ["O", "4i", 0, 0, 0.2907], ["O", "4j", 0.5, 0, 0.2748]], "relaxed_in": "r²SCAN", "starting_structure": "a calculated one from the Alexandria database"}, "ground_state": {"method": "r²SCAN", "program": "dft", "energy_above_hull_meV_per_atom": 50, "band_gap_eV": 0.43, "band_gap_with_spin_orbit_eV": 0.27, "magnetic_order": "ferrimagnetic"}, "notes_on_the_results": {"notes": ["Both edges belong to the spin of the positive moments.", "The remaining notes are on the crystal's structure and ground state.", "The crystal's relaxation began in space group Im-3m with 20 atoms in the primitive cell, and didn't keep that symmetry.", "Its opposed Np moments are equal, as in an antiferromagnet, and it counts as ferrimagnetic only because no symmetry relates their sites."]}, "run_times": {"this_property": ["HSE06 single point with band energies, 2 runs (20 atoms, 3×3×3 k-mesh, bands at 5 k-points, spin-polarised): 6.9 to 8.3 min each on 16 vCPUs (Intel Xeon).", "PBEsol+U single point, 2 runs (20 atoms, 2×2×2 k-mesh, spin-polarised): 22 s each on 4 vCPUs (Intel Xeon).", "PBEsol+U search for the lowest filling of the orbitals (20 atoms, 2×2×2 k-mesh, spin-polarised, light settings): 1.8 min on 4 vCPUs (Intel Xeon).", "Together these used 4.2 vCPU-hours."]}}